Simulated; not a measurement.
{"formula": "Rb2Se3", "space_group": "Cmc2_1", "property": "effective masses", "method": {"name": "r²SCAN+rVV10 without spin–orbit coupling or phonons, as the bare bands' conductivity masses, averaged over each edge's carriers at 300 K", "program": "The DFT code and BoltzTraP2 26.3.1", "known_error": "In our tests against HSE06 with spin–orbit coupling, r²SCAN's mean masses were 8% off for the electrons of 12 semiconductors and 13% off for the holes of nine, which were mostly too light."}, "notes": ["A carrier's mass is the harmonic mean over directions.", "The distance to the next band is the least at one k-point, among the states within 0.1 eV of the edge.", "Coordinates of k are in the reciprocal axes of the conventional cell."], "caution": "The crystal's structure or ground state is in some doubt; see the notes after the results.", "structure": {"cell": {"a": 7.766, "b": 10.853, "c": 7.838}, "sites": [["Rb", "4a", 0, 0.0802, 0], ["Rb", "4a", 0, 0.402, 0.2209], ["Se", "4a", 0, 0.2893, 0.6699], ["Se", "8b", 0.2411, 0.3377, 0.8473]], "relaxed_in": "r²SCAN+rVV10", "starting_structure": "a measured one from the Crystallography Open Database"}, "values": {"electron_mass_mₑ": 0.5, "electron_masses_by_direction_mₑ": {"along a": 0.26, "along c": 0.52, "along b": 4.6}, "electron_density_of_states_mass_mₑ": 0.83, "effective_density_of_conduction_states_at_300_K_per_cm3": 1.9e+19, "conduction_bottom_at": "zone-boundary point k = (0, 1, 0)", "distance_to_the_next_conduction_band_eV": 1.06, "hole_mass_mₑ": 2.4, "hole_masses_by_direction_mₑ": {"along c": 1.6, "along a": 2.0, "along b": 9.1}, "hole_density_of_states_mass_mₑ": 4.1, "effective_density_of_valence_states_at_300_K_per_cm3": 2.1e+20, "valence_top_at": "near k = (0.65, 0.03, 0)", "distance_to_the_next_valence_band_eV": 0.09}, "ground_state": {"method": "r²SCAN+rVV10", "program": "dft", "energy_above_hull_meV_per_atom": 0, "magnetic_order": "none"}, "notes_on_the_results": {"notes": ["The remaining notes are on the crystal's structure and ground state.", "At its size, the gap in r²SCAN+rVV10 is typically 20 to 40% too narrow, by our tests, and can be under half the real one."]}, "run_times": {"this_property": ["r²SCAN+rVV10 single point with band energies, 5 runs (10 atoms, 72 k-points): from 12 s (bands at 39 k-points) to 31 s (bands at 320 k-points) on 16 vCPUs (AMD EPYC), summing to 2.1 min.", "r²SCAN+rVV10 single point with band energies (10 atoms, 72 k-points, bands at 1 k-point): 15 s on 4 vCPUs (AMD EPYC).", "BoltzTraP2, band interpolation and Boltzmann transport (10 atoms, 4 bands, 467 irreducible k-points): 5 s on 4 vCPUs (AMD EPYC).", "Together these used 35 vCPU-minutes."]}}